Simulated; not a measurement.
{"formula": "HfPd5As", "space_group": "P4/mmm", "property": "optical response and colour of a metal", "method": {"name": "r²SCAN", "program": "dft", "known_error": "In our tests on 21 metals, its reflectance near 633 nm missed the measured one by 4 percentage points in the median, but by 19 to 28 in copper, TiN and AuAl₂, and in an earlier test by 38 in VN."}, "notes": ["The spectrum is that of independent particles, without local fields or spin–orbit coupling. The free electrons' damping isn't calculated, but taken as 0.1 eV. The transitions between bands are smeared by 0.1 eV, and their lifetimes, which would smooth peaks and dips, are left out.", "A reflectance is a flat surface's at normal incidence, and the colour is that of its mirror reflection in daylight. They and ε are means over polarisations. The film is free-standing and has that mean ε, and the sunlight is AM1.5G. The sphere is far smaller than the wavelength, and a value for a range is a mean over photon energy.", "The lowest plasmon is taken as the first energy at which ε₁ rises through zero with an ε₂ under 2, or under 5 if that zero is sharp."], "structure": {"cell": {"a": 4.018, "c": 7.035}, "sites": [["Hf", "1a", 0, 0, 0], ["Pd", "1c", 0.5, 0.5, 0], ["Pd", "4i", 0, 0.5, 0.2804], ["As", "1d", 0.5, 0.5, 0.5]], "relaxed_in": "r²SCAN", "starting_structure": "a calculated one from the Alexandria database"}, "values": {"unscreened_plasma_energy_of_free_electrons_eV": 2.98, "polarisation_of_plasmon_and_onset": "none, as they are those of the mean ε", "lowest_plasmon_eV": null, "interband_onset_eV": null, "reflectance_percent": {"450 nm": 53, "550 nm": 58, "633 nm": 58, "650 nm": 58}, "permittivity_at_633_nm": {"ε1": 5.7, "ε2": 28}, "interband_ε2": {"0.5 eV": 25, "0.75 eV": 29, "1 eV": 19, "1.25 eV": 23, "1.5 eV": 29, "2 eV": 27, "3 eV": 15, "5 eV": 8.8}, "colour_CIELAB": {"L*": 81, "a*": -1, "b*": 5, "C*": 5}, "sunlight_absorbed_by_an_opaque_piece_percent": 45, "daylight_through_a_10_nm_film_percent": 16, "width_of_hyperbolic_range_eV": 0.0, "absorption_of_a_small_sphere_in_water_um2_per_um3": {"400 to 700 nm": 12, "700 to 1350 nm": 3.1}, "mean_interband_ε2_from_800_to_2500_nm": 25}, "ground_state": {"method": "r²SCAN", "program": "dft", "energy_above_hull_meV_per_atom": 0, "magnetic_order": "none"}, "notes_on_the_results": {"notes": ["The mean ε₁ first rises through zero at 0.45 eV, but with an ε₂ of 32 that is too damped to count as a plasmon. The mean ε has no plasmon up to 24 eV.", "Up to 8 eV, the mean ε₂ of the transitions between bands has local peaks of 31 at 0.6 eV and 33 at 1.7 eV. It is already over 1 at 0.3 eV, the lowest energy that is looked at, so no onset is given.", "At 633 nm, by axis, ε is −2.5 + 31i across c and 22 + 22i along c. Depending on the polarisation, it reflects 62% across c and 51% along c, a contrast of 10 points by the unrounded values.", "The absorption of a small sphere of it in water has no strong, clear peak between 0.5 and 5 eV, but rises to 57 μm² per μm³ by 5 eV. The sphere's plasmon needs ε₁ near −3.5 and a small ε₂.", "From 3.06 eV to 4.01 eV, ε₁ is negative for one polarisation and positive for another, and that is the widest of several such stretches. But to count as hyperbolic it has to be larger in size than ε₂ in both, and no such range is 0.05 eV wide. Within that stretch it comes nearest at 3.24 eV, where ε is 3.2 + 12i across c and −5.0 + 17i along c."]}, "run_times": {"this_property": ["r²SCAN single point with independent-particle optics (7 atoms, 512 k-points, 65 empty bands, k·p interpolation between the k-points): 34 min on 4 vCPUs (AMD EPYC)."]}}